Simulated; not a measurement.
{"formula": "DyAgTe2", "space_group": "P-42_1m", "property": "electric field gradients and quadrupole couplings", "method": {"name": "r²SCAN+rVV10", "program": "our DFT code", "known_error": "In our tests on 74 crystals, 83 quadrupole couplings of various elements lay typically 10% from the measured ones, and within 25% four times in five, though small ones can be far off."}, "notes": ["The gradients are for atoms at rest. Vzz is the tensor's principal value of largest size.", "Spin–orbit coupling is left out, which can move the gradients at and beside Te. In our tests it moved some heavy elements' by next to nothing, and Bi's in Bi₂Se₃ by over half.", "The remaining notes are on the crystal's structure and ground state.", "Dy is calculated as trivalent, with its 4f electrons held in the core, so their moment and levels are left out. Its PAW file is pslibrary's, regenerated with an added f projector that was set by agreement with VASP.", "r²SCAN+rVV10 puts Cu's and Ag's filled d levels too high, so such a compound's gap is typically 0.6 to 1.1 eV too narrow, and can close.", "The ground state's values with spin–orbit coupling are our DFT code's without it, plus the changes that VASP finds in r²SCAN, since our DFT code can't add it with our PAW files that hold 4f electrons in the core."], "caution": "Some of these results are doubtful; see the notes after them.", "values": {"sites": {"Ag": {"Vzz_1e21_V_per_m2": 4.35, "asymmetry": 0.0, "Vzz_axis": "along c"}, "Dy": {"Vzz_1e21_V_per_m2": null}, "Te": {"Vzz_1e21_V_per_m2": 12.8, "asymmetry": 0.89}}}, "structure": {"cell": {"a": 7.088, "c": 4.623}, "sites": [["Ag", "2a", 0, 0, 0], ["Dy", "2c", 0, 0.5, 0.1953], ["Te", "4e", 0.203, 0.703, 0.7096]], "relaxed_in": "r²SCAN+rVV10", "starting_structure": "a calculated one from the Materials Project"}, "ground_state": {"method": "r²SCAN+rVV10", "program": "our DFT code", "energy_above_hull_meV_per_atom": 0, "magnetic_order_without_4f_moments": "none"}, "notes_on_the_results": {"notes": ["In 10²¹ V/m², Vzz comes out as −2.49 (asymmetry 0.65) at Dy. That isn't given as a value, since the 4f electrons are frozen as a round shell, which leaves out their own gradient.", "By Löwdin's projections, Ag's d orbitals hold 9.89 electrons, and dxy + dx²−y² − (dxz + dyz)/2 − dz² is −0.02, with z along the axis of Vzz. These counts move charge from anions to cations, so they compare only between sites with like neighbours, and to about 0.03 electron. A positive imbalance makes Vzz more positive, but uneven p orbitals, which aren't counted, often outweigh it.", "Where the asymmetry is near 1, Vzz's sign and axis say little.", "The remaining notes are on the crystal's structure and ground state.", "Learned potentials relaxed some other structures of this formula and put them higher, and DFT didn't calculate them, so one may still be lower."]}, "run_times": {"this_property": ["Our DFT code, r²SCAN+rVV10 single point with electric field gradients (8 atoms, 160 k-points): 21 s on 4 vCPUs (AMD EPYC).", "Our DFT code, r²SCAN+rVV10 single point (8 atoms, 160 k-points): 26 s on 4 vCPUs (AMD EPYC).", "Together these used 3.1 vCPU-minutes."]}}